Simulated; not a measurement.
{"formula": "La5Ag2Si2", "space_group": "Cmce", "property": "electric field gradients and quadrupole couplings", "method": {"name": "r²SCAN", "program": "dft", "known_error": "In our tests on 74 crystals, none a known magnet or with a U, 83 quadrupole couplings lay typically 10% from the measured ones, but small ones can be far off, and in four salts with nearly degenerate d orbitals Fe's Mössbauer splittings were mostly 1.6 to 3 times too large."}, "notes": ["The gradients are for atoms at rest. Vzz is the tensor's principal value of largest size. A coupling is the size of eQVzz/h, for the isotope's tabulated quadrupole moment Q (Stone, IAEA, INDC(NDS)-0833, 2021). A site's number counts its element's sites in the structure's order.", "The gradients are those of the magnetic state, whose order, uneven filling of the orbitals or slight distortion can give a site a gradient or an asymmetry that the structure's symmetry forbids. Where it makes a site's atoms differ, the largest is given. An NQR line leaves out the hyperfine field of that order, which would split it."], "caution": "Some of these results are doubtful; see the notes after them.", "values": {"sites": {"La1": {"Vzz_1e21_V_per_m2": 13.6, "asymmetry": 0.06, "Vzz_axis": "along a (towards a neighbouring Ag)", "isotope": "139La", "quadrupole_coupling_size_MHz": 67.9, "highest_NQR_line_MHz": 14.6}, "La2": {"Vzz_1e21_V_per_m2": 4.56, "asymmetry": 0.25, "Vzz_axis": "towards a neighbouring Ag", "isotope": "139La", "quadrupole_coupling_size_MHz": 22.7, "highest_NQR_line_MHz": 4.83}, "Ag": {"Vzz_1e21_V_per_m2": 5.81, "asymmetry": 0.26}, "Si": {"Vzz_1e21_V_per_m2": 2.44, "asymmetry": 0.35}}}, "structure": {"cell": {"a": 16.35, "b": 8.004, "c": 7.921}, "sites": [["La", "4a", 0, 0, 0], ["La", "16g", 0.1319, 0.1825, 0.322], ["Ag", "8d", 0.2135, 0, 0], ["Si", "8f", 0, 0.1106, 0.6105]], "relaxed_in": "r²SCAN", "starting_structure": "a calculated one from the Alexandria database"}, "ground_state": {"method": "r²SCAN", "program": "dft", "energy_above_hull_meV_per_atom": 43, "magnetic_order": "antiferromagnetic", "kind_of_order_is_decided_in_this_method": false}, "notes_on_the_results": {"notes": ["At Ag and Si, a coarser mesh of k-points may change the gradient by up to a quarter, or by 0.04 × 10²¹ V/m² where it is small.", "The remaining notes are on the crystal's structure and ground state.", "The magnetic order is undecided, since the lowest states are too close to rank with confidence. DFT often gives a metal weak moments that the real one lacks, so this one's may not be real."]}, "run_times": {"this_property": ["r²SCAN single point with electric field gradients, 2 runs (36 atoms, spin-polarised): 81 s (60 k-points) and 3.2 min (100 k-points) on 16 vCPUs (AMD EPYC)."]}}